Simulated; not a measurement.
{"formula": "CaAlTaO5", "space_group": "C2/c", "property": "doping limits", "method": {"name": "r²SCAN supercells of the charged native defects, at one k-point, corrected for their size, and set against HSE06's band edges", "program": "VASP 6.6.1, with our DFT code for the band edges and the permittivity, and pydefect 0.10.1 for the correction", "known_error": "Where two crystals' limits differed by 0.75 eV or more, the one with the lower value had reached the higher measured carrier density in 26 of 26 p-type pairs, mostly against three oxides, and 36 of 47 n-type ones, and in wide gaps the limits can be too hopeful by 0.7 eV or more."}, "notes": ["The limits are from vacancies of Ca, Al, Ta and O; interstitial Ca, Al, Ta and O; the antisites O on Ca, O on Al, O on Ta, Ca on O, Al on O, Al on Ca, Ta on O, Ta on Ca, Ta on Al, Ca on Al, Ca on Ta and Al on Ta. Net charges are in brackets, with any spin. With its electrons paired, each is taken at its usual charges, or, if it has none, at growing charges of both signs, up to one that is too great for it, and beyond 4 only as far as its ions' full charges lead. Unpaired electrons are tried where one of those states has a level for them. A listed state needn't be the defect's stable one anywhere in the gap, and at a high charge may include carriers that the host traps beside it. The supercell has 80 atoms, and its images lie 10.3 Å apart. There, at one mean-value k-point, away from Γ, VASP relaxed 163 defect structures with PBEsol, and then, with r²SCAN, each defect's best at each charge that it held. A relaxation stops, often at its first step in the second functional, once it is predicted to gain under 4 meV more in the first or 8 meV in the second, and that gain is counted. One that runs out of steps may have up to 50 meV left. The size correction (after Kumagai and Oba) uses a static permittivity of 12 to 55 by axis.", "A limit is the Fermi level at which the first of these native defects costs nothing, and says nothing of whether a dopant dissolves or is shallow.", "The remaining notes are on the crystal's structure and ground state.", "In a wide-gap oxide of Ti, V, Nb, Ta, Mo or W, the gap in r²SCAN is typically 0 to 15% below the measured edge of absorption, by our tests."], "caution": "Some of these results are doubtful; see the notes after them.", "values": {"host_band_gap_eV": 5.54, "p_type_limit_above_valence_band_eV": 1.81, "n_type_limit_below_conduction_band_eV": 0.67, "growth_for_these_limits": "the best for each doping"}, "structure": {"cell": {"a": 6.719, "b": 8.939, "c": 7.368, "beta": 114.4}, "sites": [["Ca", "4e", 0, 0.3325, 0.25], ["Al", "4e", 0, 0.6835, 0.25], ["Ta", "4a", 0, 0, 0], ["O", "4e", 0, 0.0744, 0.25], ["O", "8f", 0.1037, 0.2038, 0.6128], ["O", "8f", 0.1913, 0.4419, 0.9127]], "relaxed_in": "r²SCAN", "starting_structure": "a calculated one from the Materials Project"}, "ground_state": {"method": "r²SCAN", "program": "our DFT code", "energy_above_hull_meV_per_atom": 7, "magnetic_order": "none"}, "notes_on_the_results": {"notes": ["Aligned by the mean electrostatic potential, HSE06's valence-band top lies 0.76 eV below r²SCAN's, and its conduction-band bottom 0.31 eV above r²SCAN's, whose gap is 4.47 eV with the supercell's settings. These values leave out spin–orbit coupling, which narrows the ground state's gap by 0.05 eV. HSE06 can make a gap this wide too narrow, and both limits too hopeful. In our tests the limits were up to 0.7 eV too hopeful in main-group oxides and nitrides, and the gaps fell shortest in salts, while those of titanates and a tantalate were about right. The chemical potentials are bounded by the crystal's competing phases, calculated in our DFT code with r²SCAN at 0 K, and by O₂ at 1000 K and 1 bar, with free energies from CODATA and the NIST-JANAF tables. Any lower form of its own formula is ignored. These energies put the crystal 7 meV per atom above its competing phases of other formulas, which is within the functional's error, so it is taken as level with them, which narrows the chemical potentials' range or fixes them.", "p-type limit: 1.81 eV, counted from the valence-band top into the gap. With the Fermi level there, Ta on Al (2+) costs nothing. This is with chemical potentials, counted from the elements at 0 K, of −5.95 eV for Ca, −6.62 eV for Al, −8.53 eV for Ta and −1.10 eV for O, in equilibrium with O₂ gas at 1000 K and 1 bar, solid Al₂O₃ from the Materials Project, solid CaTa₂O₆ from the Materials Project and solid Ca₂AlTaO₆ from OQMD. The limit depends on how stable solid Ca₂AlTaO₆ really is, for which only a predicted structure was used.", "In that growth, with the Fermi level at the valence-band top, the formation energies, in the order in which the donors would pin it, are −3.62 eV for Ta on Al (2+), −7.34 eV for Al on O (5+), −2.81 eV for the O vacancy (2+), −3.74 eV for Ta on Ca (3+), −3.66 eV for interstitial Al (3+), −4.64 eV for Ca on O (4+), −5.67 eV for interstitial Ta (5+), −2.16 eV for interstitial Ca (2+), −3.49 eV for Al on O (4+, spin 1/2), −3.61 eV for Ta on O (6+, spin 1/2), −4.13 eV for Ta on O (7+), −2.25 eV for interstitial Ta (4+, spin 1/2), −3.97 eV for Ta on O (8+, spin 1/2), −0.36 eV for Al on Ca (+), −0.89 eV for Ca on O (3+, spin 1/2), −0.14 eV for Ta on Ca (2+, spin 1/2), −0.35 eV for Ta on O (5+), 1.16 eV for Al on O (3+), 1.06 eV for interstitial Al (2+, spin 1/2), 2.52 eV for Ta on O (4+, spin 1/2), 2.48 eV for O on Al (3+), 5.16 eV for O on Ta (4+, spin 1/2), 1.40 eV for Ta on Al (+, spin 1/2), 3.31 eV for O on Al (2+, spin 1/2), 3.70 eV for Ca on O (2+), 1.87 eV for the O vacancy (+, spin 1/2), 3.79 eV for O on Ca (2+), 5.71 eV for O on Ta (3+), 5.73 eV for Ta on O (3+), 2.49 eV for interstitial Ca (+, spin 1/2), 6.06 eV for Al on O (2+, spin 1/2), 6.70 eV for O on Ta (2+, spin 1/2), 4.57 eV for O on Ca (+, spin 1/2), 4.59 eV for O on Al (+, spin 1), 9.30 eV for Ta on O (2+, spin 1/2), 8.44 eV for Ca on O (+, spin 1/2), 8.56 eV for O on Ta (+, spin 1), 10.32 eV for Al on O (+) and 13.38 eV for Ta on O (+). Where a defect costs more at a greater charge, by these energies it never takes that charge with the Fermi level in the gap. For a lower form of Ta on O (7+) there is only a rough estimate from PBEsol, by which it would pin the Fermi level later. Ta on Al (2+) has 4 O at 1.85 to 1.87 Å, where Al had 4 O at 1.76 Å.", "n-type limit: 0.67 eV, counted from the conduction-band bottom into the gap. With the Fermi level there, Al on Ta (2−) costs nothing. This is with chemical potentials, counted from the elements at 0 K, of −2.53 eV for Ca, −1.50 eV for Al, 0.00 eV for Ta and −4.51 eV for O, in equilibrium with elemental Ta, solid Al₂O₃ from the Materials Project, solid CaTa₂O₆ from the Materials Project and solid Ca₂AlTaO₆ from OQMD. The limit depends on how stable solid Ca₂AlTaO₆ really is, for which only a predicted structure was used.", "In that growth, with the Fermi level at the conduction-band bottom, the formation energies, in the order in which the acceptors would pin it, are −1.34 eV for Al on Ta (2−), −0.96 eV for the Ca vacancy (2−), −0.89 eV for the Al vacancy (3−), −0.30 eV for Ca on Ta (3−), −0.18 eV for interstitial O (2−), −0.33 eV for O on Ca (4−), 0.44 eV for O on Al (5−), 1.54 eV for the Ta vacancy (5−), 2.57 eV for O on Al (4−, spin 1/2), 2.42 eV for O on Ca (3−, spin 1/2), 1.10 eV for Ca on Al (−), 4.54 eV for the Ta vacancy (4−, spin 1/2), 6.52 eV for O on Ta (5−), 4.37 eV for O on Al (3−), 2.93 eV for the Al vacancy (2−, spin 1/2), 3.65 eV for Ca on Ta (2−, spin 1/2), 5.55 eV for Al on O (3−), 6.25 eV for Ta on O (3−), 9.16 eV for O on Ta (4−, spin 1/2), 4.84 eV for O on Ca (2−), 2.70 eV for Al on Ta (−, spin 1/2), 5.46 eV for Al on O (2−, spin 1/2), 5.89 eV for Ta on O (2−, spin 1/2), 3.05 eV for interstitial O (−, spin 1/2), 6.57 eV for Ca on O (2−), 7.88 eV for O on Al (2−, spin 1/2), 12.29 eV for O on Ta (3−), 4.35 eV for the Ca vacancy (−, spin 1/2), 5.49 eV for Al on O (−), 5.70 eV for Ta on O (−), 5.90 eV for Ca on O (−, spin 1/2), 15.04 eV for O on Ta (2−, spin 1/2), 8.36 eV for O on Ca (−, spin 1/2), 11.56 eV for O on Al (−) and 18.66 eV for O on Ta (−, spin 1). Where a defect costs more at a greater charge, by these energies it never takes that charge with the Fermi level in the gap. For a lower form of O on Al (5−) and O on Ta (7−) there is only a rough estimate from PBEsol, by which each would pin the Fermi level later. Al on Ta (2−) has 6 O at 1.89 to 1.98 Å, where Ta had 6 O at 1.96 to 2.00 Å.", "O on Ca (4+), O on Ca (3+) and O on Al (4+) are left out, since each doesn't hold that charge here, and takes electrons from the valence band or from distant atoms. Ca on O (4−) and Ca on O (3−) are left out, since each doesn't hold that charge here, and gives electrons to the conduction band or to distant atoms. Whether a defect holds a charge was tested only in PBEsol or r²SCAN, so a state that is left out might be held with the Fermi level between r²SCAN's band edge and HSE06's. A hole or an electron in a wide orbital that is made of a band's own states is taken to move with that band's edge from r²SCAN to HSE06. The formation energies above include that change, which is 0.76 eV for the Ca vacancy (−, spin 1/2) and 0.63 eV for Ca on O (2−)."]}, "run_times": {"this_property": ["Our DFT code, r²SCAN single point (16 atoms, 48 k-points): 11 s on 4 vCPUs (Intel Xeon Platinum 8488C).", "Our DFT code, HSE06 single point with band energies (16 atoms, 30 k-points, bands at 2 k-points): 37 s on 16 vCPUs (AMD EPYC).", "Our DFT code, r²SCAN single point with band energies (16 atoms, 96 k-points, bands at 4 k-points): 16 s on 4 vCPUs (AMD EPYC).", "Our DFT code, r²SCAN DFPT Γ-point phonons, permittivity and Born charges with their ground state (16 atoms, 48 k-points, further k-points of its own for the field's response): 32 s on 16 vCPUs (AMD EPYC).", "pydefect, finite-size charge corrections, 240 runs: 2 to 4 s each on 4 vCPUs, summing to 12 min.", "Its runs, timed or not, include those on the perfect crystal, and any on an element, but not those behind its hull of competing phases."]}}